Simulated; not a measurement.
{"formula": "Hf2Zn", "space_group": "I4/mmm", "property": "phonon-limited electrical resistivity", "method": {"name": "Harmonic phonons and their coupling to the electrons by linear response in r²SCAN, without spin–orbit coupling, and then the Boltzmann equation, whose result our own script scales to the converged plasma energy", "program": "dft", "known_error": "In our tests it gave 0.35 to 1.6 times the measured resistivities of 37 compounds, and typically 0.85 times."}, "notes": ["The mesh of phonons stands for a supercell 11 Å wide. The electrons' smearing of 0.4 eV, with which the phonons were calculated, can hide a weak charge-density wave. For the sums over the Fermi surface, the phonons and their coupling were interpolated onto a much denser mesh.", "The resistivity that is given without an axis is the inverse of the conductivity's mean over directions, the mean free path is a mean too, and the plasma energy a root mean square.", "In our tests on 20 superconductors, λ in r²SCAN was typically 1.5 times the value inferred from experiment."], "caution": "Some of these results are doubtful; see the notes after them.", "structure": {"cell": {"a": 3.234, "c": 11.2}, "sites": [["Hf", "4e", 0, 0, 0.3416], ["Zn", "2a", 0, 0, 0]], "relaxed_in": "r²SCAN", "starting_structure": "a calculated one from the Materials Project"}, "values": {"resistivity_300K_microohm_cm": 31, "resistivity_by_axis_300K_microohm_cm": {"a": 26, "c": 49}, "resistivity_rise_300K_percent_per_K": 0.35, "resistivity_77K_microohm_cm": 5.9, "resistivity_of_8nm_wire_along_best_of_three_axes_300K_microohm_cm": 38, "current_weighted_mean_free_path_300K_nm": 4.5, "drude_lifetime_300K_fs": 8.4, "electronic_thermal_conductivity_by_wiedemann_franz_300K_W_per_m_K": 23, "plasma_energy_eV": 4.3, "plasma_energy_by_axis_eV": {"a": 4.8, "c": 3.3}, "root_mean_square_fermi_speed_1e6_m_per_s": 0.46, "states_of_both_spins_at_fermi_level_per_eV_per_atom": 0.66, "electron_phonon_coupling_lambda": 0.47, "transport_electron_phonon_coupling": 0.5, "phonon_energy_below_which_half_of_the_transport_coupling_lies_meV": 12, "phonon_energy_below_which_half_of_the_resistivity_at_77K_lies_meV": 11}, "ground_state": {"method": "r²SCAN", "program": "dft", "energy_above_hull_meV_per_atom": 0, "magnetic_order": "none"}, "notes_on_the_results": {"notes": ["In μΩ cm, the resistivity is 1207 times the transport coupling, λ_tr, over the square of the plasma energy in eV, times 0.98 for how fully 300 K excites the phonons, and times 0.99 for the rest: the current favours the states that scatter least, and the bands change within kT of the Fermi level. The rise with temperature and the value at 77 K are by Ziman's formula, which at 77 K lay 10 to 80% above the full Boltzmann equation in our tests.", "The wire is a square one along a, the best of three directions at right angles, whose walls scatter every electron diffusely. Wires in other directions may differ: in our two tests on cubic metals, they gave up to 7% more in NiAl, and about twice as much in ReO₃.", "The mean free path isn't scaled to the converged plasma energy, and its convergence with the mesh for the Fermi surface wasn't checked. With an eighth of the points on the mesh for the Fermi surface, the resistivity comes out within 1%, and the wire's differs by under 1%. The full mesh's density of states is within 3% of the converged one. The phonons' own mesh wasn't refined. The phonons were calculated directly at none of the wavevectors that would double the primitive cell, so an instability there could be missed."]}, "run_times": {"this_property": ["r²SCAN single point (3 atoms, 147 k-points): 4 s on 4 vCPUs (Intel Xeon 6975P-C).", "r²SCAN relaxation, 2 runs (3 atoms, 4 steps): 5 s (800 k-points) and 11 s (3,888 k-points) on 4 vCPUs (AMD EPYC 9R45).", "r²SCAN DFPT electron–phonon coupling with its ground state, Boltzmann resistivity and Eliashberg equations (3 atoms, 675 k-points, 25-point q-mesh, 12,800-point fine k- and q-mesh): 41 min on 16 vCPUs (AMD EPYC).", "Together these used 11 vCPU-hours."]}}